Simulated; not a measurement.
{"formula": "Na4LiPa3Te8", "space_group": "R-3m", "property": "band gap", "method": {"name": "HSE06, without phonons or spin–orbit coupling", "program": "dft", "known_error": "In our tests HSE06 and r²SCAN disagreed on which magnets are half-metals, as on Co₂MnSi and Co₂FeSi, and we have no test of one spin's gap against measurement."}, "notes": ["HSE06 exaggerates a metal's splitting of the spins, and can make a half-metal of one that really has no such gap, or no moments.", "The calculation keeps the crystal's symmetry, so it could miss a gap that needs orbitals or charges to order, or atoms to pair.", "The remaining notes are on the crystal's structure and ground state.", "Few compounds of Pa have been made, so a missing competing phase is likelier than usual.", "A partly filled 5f shell has several states in r²SCAN, and a calculation can end in one that is up to 0.1 eV per atom above the lowest, with another gap and another ranking of the magnetic orders. In our tests, r²SCAN's volumes for metals with moments on uranium, plutonium or americium ran from 6% too small to 15% too large.", "The ground state's moments on protactinium are the spins alone, without the orbital moments that spin–orbit coupling brings. The real moments on protactinium, and their order, may be quite different, and in many such metals they vanish.", "DFT can miss strong correlation in the 5f bands of protactinium, so the real states at the Fermi level may be quite different.", "r²SCAN+rVV10 can give a metal moments that are too large, or that the real one lacks, and can choose the wrong order."], "caution": "Some of these results are doubtful; see the notes after them.", "values": {"band_gap_eV": 0.0, "gap_of_one_spin_eV": 2.03}, "structure": {"cell": {"a": 8.813, "c": 22.346}, "sites": [["Na", "3a", 0, 0, 0], ["Na", "9e", 0.5, 0, 0], ["Li", "3b", 0, 0, 0.5], ["Pa", "9d", 0.5, 0, 0.5], ["Te", "6c", 0, 0, 0.2478], ["Te", "18h", 0.1662, 0.8338, 0.5783]], "relaxed_in": "r²SCAN+rVV10", "starting_structure": "a calculated one from the Alexandria database"}, "ground_state": {"method": "r²SCAN+rVV10", "program": "dft", "energy_above_hull_meV_per_atom": 24, "band_gap_eV": 0.0, "band_gap_with_spin_orbit_eV": 0.0, "magnetic_order": "ferromagnetic", "kind_of_order_is_decided_in_this_method": false}, "notes_on_the_results": {"notes": ["It is a half-metal in HSE06: the minority spin has a gap of 2.03 eV, with the Fermi level about 1.8 eV above the gap's lower edge.", "HSE06's state is the lower of two that were found with the d or f orbitals filled differently, by 8 meV per atom.", "In r²SCAN+rVV10 it is a half-metal too.", "The remaining notes are on the crystal's structure and ground state.", "The magnetic order is undecided, since the lowest states are too close to rank with confidence.", "Spin–orbit coupling takes the ground state's density of states at the Fermi level from 0.46 to 0.59 per eV per atom."]}, "run_times": {"this_property": ["HSE06 single point with band energies (16 atoms, 3×3×3 k-mesh, bands at 4 k-points, spin-polarised): 17 min on 16 vCPUs (Intel Xeon).", "HSE06 single point with band energies (16 atoms, 3×3×3 k-mesh, bands at 4 k-points, spin-polarised): 4.2 min on 32 vCPUs (Intel Xeon).", "PBEsol+U single point, 3 runs (16 atoms, 9 k-points, spin-polarised): 33 s to 5.1 min each on 4 vCPUs (Intel Xeon), summing to 6.2 min.", "PBEsol+U search for the lowest filling of the orbitals (16 atoms, 9 k-points, spin-polarised, light settings): 20 min on 4 vCPUs (Intel Xeon).", "Together these used 8.6 vCPU-hours."]}}